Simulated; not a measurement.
{"formula": "NiRu3Sb12", "space_group": "R-3", "property": "plasma frequency and Fermi velocity", "method": {"name": "r²SCAN+rVV10", "program": "The DFT code and BoltzTraP2 26.3.1", "known_error": "In our tests on 28 metals, its plasma frequencies missed the measured ones by 13% in the median and were mostly too high, most of all in the magnets Fe and FeSn, at 1.7 and 2.6 times the measured."}, "notes": ["BoltzTraP2 interpolated the bands from 1850 irreducible k-points. The sums over the Fermi surface are at 300 K, without spin–orbit coupling. The plasma frequency is Drude's, unscreened. All electrons are taken to have one mean free path λ, which isn't calculated. Correlations that make electrons heavier are left out."], "structure": {"cell": {"a": 13.046, "c": 8.026}, "sites": [["Ni", "3a", 0, 0, 0], ["Ru", "9e", 0.5, 0, 0], ["Sb", "18f", 0.0093, 0.1728, 0.8316], ["Sb", "18f", 0.0552, 0.6055, 0.289]], "relaxed_in": "r²SCAN+rVV10", "starting_structure": "a calculated one, made by putting other elements into a structure from the Materials Project or the Crystallography Open Database and relaxing it with the learned potential PET-OMat"}, "values": {"plasma_frequency_eV": 1.84, "rms_fermi_velocity_1e5_m_per_s": 2.27, "resistivity_times_mean_free_path_1e-16_ohm_m2": 38.0, "lowest_plasma_frequency_eV": 1.73, "highest_plasma_frequency_eV": 1.89, "resistivity_times_mean_free_path_along_best_axis_1e-16_ohm_m2": 36.3, "resistivity_times_mean_free_path_along_worst_axis_1e-16_ohm_m2": 41.7}, "ground_state": {"method": "r²SCAN+rVV10", "program": "dft", "energy_above_hull_meV_per_atom": 37, "magnetic_order": "none"}, "notes_on_the_results": {"notes": ["The plasma frequency is 1.89 eV in the ab plane and 1.73 along c, with a root mean square of 1.84. On their own k-mesh, these sums have 0.62 states per eV and atom at the Fermi level.", "The resistivity times λ is 36.3 × 10⁻¹⁶ Ω m² in the ab plane and 41.7 along c, with a harmonic mean of 38.0."]}, "run_times": {"this_property": ["r²SCAN+rVV10 single point with band energies, 10 runs (16 atoms, 5×5×5 k-mesh): from 13 s (bands at 91 k-points) to 94 s (bands at 320 k-points) on 16 vCPUs, summing to 7.5 min.", "BoltzTraP2, band interpolation and Boltzmann transport, 5 runs (16 atoms, 6 bands): from 4 s (40 irreducible k-points) to 24 s (1,850 irreducible k-points) on 4 vCPUs (AMD EPYC), summing to 43 s.", "Together these used 2.0 vCPU-hours."]}}